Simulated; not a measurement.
{"formula": "NiPd3Si4", "space_group": "P2_1/m", "property": "surface energy and work function", "of": {"face": "(0 0 1)", "termination": "Si, with Pd at 0.75 Å, Pd at 1.48 Å, Si at 2.21 Å, Si at 3.13 Å and Ni at 3.76 Å beneath it as cut"}, "method": {"name": "r²SCAN on a slab", "program": "dft", "known_error": "In our r²SCAN tests, work functions were 0.2 eV too low on average and up to 0.7 (37 faces of 16 crystals), and five elements' mean surface energies within 21% of measurement; compounds' are untested."}, "notes": ["The surface stress is rough: in our test on one face of a metal, it went from 0.8 to 1.9 N/m with the mesh and the thickness.", "The cut breaks 21.3 Pd–Si (2.43 to 2.55 Å) and 10.7 Pd–Pd (2.94 Å) bonds per nm², for the two new faces together.", "The slab is bare and stoichiometric. A learned potential (PET-OMat) chose its cut and starting positions, from which r²SCAN relaxed it. A reconstruction may have been missed, and no other thickness was tried."], "structure": {"cell": {"a": 5.471, "b": 3.431, "c": 12.009, "beta": 90.19}, "sites": [["Ni", "2e", 0.0029, 0.25, 0.1501], ["Pd", "2e", 0.0065, 0.25, 0.6601], ["Pd", "2e", 0.501, 0.25, 0.0936], ["Pd", "2e", 0.5048, 0.25, 0.5995], ["Si", "2e", 0.1565, 0.25, 0.9619], ["Si", "2e", 0.1767, 0.25, 0.463], ["Si", "2e", 0.6821, 0.25, 0.2787], ["Si", "2e", 0.6971, 0.25, 0.7975]], "relaxed_in": "r²SCAN", "starting_structure": "an ordered model of a disordered alloy, made by putting other elements into a structure from the Materials Project or the Crystallography Open Database and relaxing it with the learned potential PET-OMat", "slab": {"atoms": 32, "thickness_A": 12.0, "surface_cell": {"a": 6.46, "b": 6.46, "gamma": 64.2}}}, "values": {"surface_energy_J_per_m2": 1.63, "work_function_eV": 4.71, "tensile_surface_stress_averaged_over_directions_N_per_m": 0.6, "outer_atoms_move_out_from_slab_middle_A": {"Si": {"least": -0.45, "greatest": 0.2}}}, "ground_state": {"method": "r²SCAN", "program": "dft", "energy_above_hull_meV_per_atom": 37, "magnetic_order": "none"}, "notes_on_the_results": {"notes": ["Relaxing doubles the face's cell."]}, "run_times": {"this_property": ["The learned potential PET-OMat, first guess at the structure, which DFT may not use (16 atoms): 13 s on 4 vCPUs (AMD EPYC).", "The learned potential PET-OMat, screening and relaxations of candidate slabs, 3 runs (at most 112 atoms): from 51 s (1 face) to 4.0 min (15 faces) on 16 vCPUs, summing to 5.8 min.", "r²SCAN relaxation in a fixed cell, 5 runs (cell with vacuum): from 31 s (32 atoms, 33 k-points, 5 steps) to 2.6 min (64 atoms, 18 k-points, 6 steps) on 16 vCPUs (AMD EPYC), summing to 6.9 min.", "r²SCAN single point, 9 runs: from 29 s (16 atoms, 960 k-points) to 2.3 min (64 atoms, 40 k-points, cell with vacuum) on 16 vCPUs (AMD EPYC), summing to 9.9 min.", "Together these used 6.1 vCPU-hours.", "These runs were for 5 cuts of its faces together."]}}